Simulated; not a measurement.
{"formula": "C17H12ClNO2", "space_group": "P-1", "property": "spin–orbit splittings at the band edges", "method": {"name": "r²SCAN with spin–orbit coupling", "program": "dft", "known_error": "In our tests on 11 semiconductors with no atom heavier than tellurium, r²SCAN's split-off energies were typically 5% under the measured ones (in Carrier and Wei, arXiv:cond-mat/0403409), while its gaps are usually too narrow, and its spin splittings have had only one test against measurement (Sakano et al., arXiv:1205.3005)."}, "notes": ["The bands, and so the gap, were made self-consistent with spin–orbit coupling, with no atom moved.", "The crystal has an inversion, which with time reversal keeps every level twofold, so no band's spins are split.", "Coordinates of k are in the reciprocal axes of the conventional cell."], "caution": "The crystal's structure or ground state is in some doubt; see the notes after the results.", "values": {"r²SCAN_gap_without_the_coupling_eV": 1.78, "r²SCAN_gap_with_the_coupling_eV": 1.78, "valence_top_at": "zone-boundary point k = (0, 0.5, −0.5)", "conduction_bottom_at": "zone-boundary point k = (0.5, 0.5, 0)", "valence_spin_splitting_meV": 0, "valence_spin_splitting_coefficient_α_eV_Å": 0, "conduction_spin_splitting_meV": 0, "conduction_spin_splitting_coefficient_α_eV_Å": 0}, "structure": {"cell": {"a": 7.068, "b": 7.851, "c": 13.571, "alpha": 88.35, "beta": 74.29, "gamma": 62.05}, "sites": [["C", "2i", 0.0074, 0.3325, 0.2521], ["C", "2i", 0.0464, 0.6674, 0.2274], ["C", "2i", 0.0494, 0.3646, 0.6754], ["C", "2i", 0.0693, 0.5324, 0.6643], ["C", "2i", 0.1041, 0.3643, 0.1539], ["C", "2i", 0.1241, 0.535, 0.1407], ["C", "2i", 0.2758, 0.2114, 0.9747], ["C", "2i", 0.2987, 0.8988, 0.9303], ["C", "2i", 0.3381, 0.7623, 0.8494], ["C", "2i", 0.3345, 0.9427, 0.4141], ["C", "2i", 0.3425, 0.0569, 0.9016], ["C", "2i", 0.3641, 0.8081, 0.3382], ["C", "2i", 0.4067, 0.077, 0.3855], ["C", "2i", 0.425, 0.7759, 0.7487], ["C", "2i", 0.4524, 0.0611, 0.7955], ["C", "2i", 0.4681, 0.8059, 0.2358], ["C", "2i", 0.4891, 0.9209, 0.7185], ["H", "2i", -0.0046, 0.2001, 0.2621], ["H", "2i", 0.0604, 0.7989, 0.2168], ["H", "2i", 0.1104, 0.2595, 0.6093], ["H", "2i", 0.1648, 0.0965, 0.092], ["H", "2i", 0.2151, 0.6961, 0.0444], ["H", "2i", 0.2526, 0.9419, 0.4941], ["H", "2i", 0.297, 0.3352, 0.9517], ["H", "2i", 0.2967, 0.6472, 0.8709], ["H", "2i", 0.3027, 0.7048, 0.3592], ["H", "2i", 0.3812, 0.1861, 0.4422], ["H", "2i", 0.452, 0.6711, 0.6888], ["H", "2i", 0.4824, 0.7021, 0.1795], ["O", "2i", 0.2175, 0.564, 0.0468], ["O", "2i", 0.2253, 0.8805, 0.0256], ["N", "2i", 0.1798, 0.219, 0.074], ["Cl", "2i", 0.1965, 0.573, 0.544]], "relaxed_in": "r²SCAN+rVV10", "starting_structure": "a measured one from the Crystallography Open Database"}, "ground_state": {"method": "r²SCAN+rVV10", "program": "dft", "energy_above_hull_meV_per_atom": 235, "magnetic_order": "none"}, "notes_on_the_results": {"notes": ["Without the coupling, neither edge is a threefold level that lies clear of the other bands, so no split-off energy is given.", "The remaining notes are on the crystal's structure and ground state.", "Its volume ends 5% smaller than in the measured structure from which it began. The calculation leaves out thermal and zero-point expansion.", "In our tests on crystals of molecules, so narrow a gap in r²SCAN+rVV10 was typically 25 to 40% narrower than HSE06's, which may itself be too narrow."]}, "run_times": {"this_property": ["r²SCAN single point, 2 runs (66 atoms): 10 s (18 k-points) and 50 s (80 k-points) on 16 vCPUs (Intel Xeon).", "r²SCAN single point with band energies, 2 runs (66 atoms, 18 k-points): 30 s (bands at 53 k-points) and 30 s (bands at 29 k-points) on 16 vCPUs (Intel Xeon).", "r²SCAN+SOC single point with band energies (66 atoms, 18 k-points, with a search for the band edges over many further k-points): 38 s on 16 vCPUs (Intel Xeon).", "Together these used 42 vCPU-minutes."]}}